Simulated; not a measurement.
{"formula": "ScRuZn2", "space_group": "I4/mmm", "property": "electric field gradients and quadrupole couplings", "method": {"name": "r²SCAN", "program": "dft", "known_error": "In our tests on 74 crystals, 83 quadrupole couplings of various elements lay typically 10% from the measured ones, and within 25% four times in five, though small ones can be far off."}, "notes": ["The gradients are for atoms at rest. Vzz is the tensor's principal value of largest size. A coupling is the size of eQVzz/h, for the isotope's tabulated quadrupole moment Q (Stone, IAEA, INDC(NDS)-0833, 2021)."], "caution": "Some of these results are doubtful; see the notes after them.", "values": {"sites": {"Sc": {"Vzz_1e21_V_per_m2": 4.02, "asymmetry": 0.0, "Vzz_axis": "along c", "isotope": "45Sc", "quadrupole_coupling_size_MHz": 21.4, "highest_NQR_line_MHz": 4.58}, "Ru": {"Vzz_1e21_V_per_m2": -10.3, "asymmetry": 0.0, "isotope": "101Ru", "quadrupole_coupling_size_MHz": 114, "highest_NQR_line_MHz": 34.3}, "Zn": {"Vzz_1e21_V_per_m2": -4.71, "asymmetry": 0.0, "isotope": "67Zn", "quadrupole_coupling_size_MHz": 13.9, "highest_NQR_line_MHz": 4.16}}}, "structure": {"cell": {"a": 3.81, "c": 8.241}, "sites": [["Sc", "2a", 0, 0, 0], ["Ru", "2b", 0, 0, 0.5], ["Zn", "4d", 0, 0.5, 0.25]], "relaxed_in": "r²SCAN", "starting_structure": "a calculated one from the Alexandria database"}, "ground_state": {"method": "r²SCAN", "program": "dft", "energy_above_hull_meV_per_atom": 0, "magnetic_order": "none"}, "notes_on_the_results": {"notes": ["At Ru and Zn, a coarser mesh of k-points may change the gradient by up to a quarter, or by 0.04 × 10²¹ V/m² where it is small."]}, "run_times": {"this_property": ["r²SCAN single point with electric field gradients (4 atoms, 18,000 k-points): 20 s on 16 vCPUs (AMD EPYC).", "r²SCAN single point with electric field gradients (4 atoms, 6,615 k-points): 37 s on 4 vCPUs (AMD EPYC).", "Together these used 7.8 vCPU-minutes."]}}